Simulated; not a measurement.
{"formula": "SbS", "space_group": "P-3m1", "property": "plasma frequency and Fermi velocity", "method": {"name": "r²SCAN+rVV10", "program": "The DFT code and BoltzTraP2 26.3.1", "known_error": "In our tests on 28 metals, its plasma frequencies missed the measured ones by 13% in the median and were mostly too high, most of all in the magnets Fe and FeSn, at 1.7 and 2.6 times the measured."}, "notes": ["BoltzTraP2 interpolated the bands from 12672 irreducible k-points. The sums over the Fermi surface are at 300 K, without spin–orbit coupling. The plasma frequency is Drude's, unscreened. All electrons are taken to have one mean free path λ, which isn't calculated. Correlations that make electrons heavier are left out."], "caution": "Some of these results are doubtful; see the notes after them.", "values": {"plasma_frequency_eV": 0.65, "rms_fermi_velocity_1e5_m_per_s": 3.11, "resistivity_times_mean_free_path_1e-16_ohm_m2": 412, "lowest_plasma_frequency_eV": 0.09, "highest_plasma_frequency_eV": 0.79, "resistivity_times_mean_free_path_along_best_axis_1e-16_ohm_m2": 277, "resistivity_times_mean_free_path_along_worst_axis_1e-16_ohm_m2": null}, "structure": {"cell": {"a": 3.955, "c": 22.839}, "sites": [["Sb", "2c", 0, 0, 0.1216], ["Sb", "2d", "1/3", "2/3", 0.2769], ["Sb", "2d", "1/3", "2/3", 0.5365], ["S", "2c", 0, 0, 0.3389], ["S", "2d", "1/3", "2/3", 0.0609], ["S", "2d", "1/3", "2/3", 0.8001]], "relaxed_in": "r²SCAN+rVV10", "starting_structure": "a calculated one from the Alexandria database"}, "ground_state": {"method": "r²SCAN+rVV10", "program": "dft", "energy_above_hull_meV_per_atom": 79, "magnetic_order": "none"}, "notes_on_the_results": {"notes": ["The plasma frequency is 0.79 eV in the ab plane and 0.09 along c, with a root mean square of 0.65.", "The resistivity times λ is 277 × 10⁻¹⁶ Ω m² in the ab plane and 16000 along c, with a harmonic mean of 412. A product of over 999 isn't given as a value, since it is only rough, and the k-mesh's noise can make it far too low.", "A plasma frequency under 0.2 eV may be mostly the k-mesh's noise.", "In this method it has few carriers, whose number rests on a slight overlap of the bands, so these figures are only rough.", "The remaining notes are on the crystal's structure and ground state.", "Another structure of this formula, one built by analogy with a form of AsS, in space group C2/c, made of separate Sb₄S₄ molecules, lies 52 meV per atom below the crystal.", "The ground state's bands, in r²SCAN+rVV10, touch or overlap only slightly, and that functional can close a real gap."]}, "run_times": {"this_property": ["r²SCAN+rVV10 single point with band energies, 22 runs (12 atoms, 200 k-points): from 8 s (bands at 38 k-points) to 60 s (bands at 1,584 k-points) on 16 vCPUs (AMD EPYC), summing to 12 min.", "BoltzTraP2, band interpolation and Boltzmann transport, 5 runs (12 atoms, 5 bands): from 3 s (38 irreducible k-points) to 18 s (1,528 irreducible k-points) on 4 vCPUs (AMD EPYC), summing to 32 s.", "BoltzTraP2, band interpolation and Boltzmann transport, 2 runs (12 atoms, 5 bands): 62 s (4,197 irreducible k-points) and 13 min (12,672 irreducible k-points) on 32 vCPUs.", "Together these used 11 vCPU-hours."]}}